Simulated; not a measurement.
{"formula": "Ni5Ir3", "space_group": "Cmmm", "property": "electric field gradients and quadrupole couplings", "method": {"name": "r²SCAN", "program": "our DFT code", "known_error": "These runs use our DFT code's usual PAW data, as the ground state did."}, "notes": ["The gradients are for atoms at rest. Vzz is the tensor's principal value of largest size. A coupling is the size of eQVzz/h, for the isotope's tabulated quadrupole moment Q (Stone, IAEA, INDC(NDS)-0833, 2021). A site's number counts its element's sites in the structure's order.", "Spin–orbit coupling is left out, which can move the gradients at and beside Ir. In our tests it moved some heavy elements' by next to nothing, and Bi's in Bi₂Se₃ by over half.", "The gradients are those of the magnetic state, whose order, uneven filling of the orbitals or slight distortion can give a site a gradient or an asymmetry that the structure's symmetry forbids. Where it makes a site's atoms differ, the largest is given. An NQR line leaves out the hyperfine field of that order, which would split it.", "The remaining notes are on the crystal's structure and ground state.", "r²SCAN can give a metal moments that are too large, or that the real one lacks, and can choose the wrong order."], "caution": "Some of these results are doubtful; see the notes after them.", "values": {"sites": {"Ni1": {"Vzz_1e21_V_per_m2": -2.13, "asymmetry": 0.13, "isotope": "61Ni", "quadrupole_coupling_size_MHz": 8.36, "highest_NQR_line_MHz": 4.19}, "Ni2": {"Vzz_1e21_V_per_m2": 1.23, "asymmetry": 0.41, "isotope": "61Ni", "quadrupole_coupling_size_MHz": 4.82, "highest_NQR_line_MHz": 2.48}, "Ni3": {"Vzz_1e21_V_per_m2": 0.97, "asymmetry": 0.18, "isotope": "61Ni", "quadrupole_coupling_size_MHz": 3.82, "highest_NQR_line_MHz": 1.92}, "Ir1": {"Vzz_1e21_V_per_m2": 5.46, "asymmetry": 0.76, "Vzz_axis": "along a", "isotope": "191Ir", "quadrupole_coupling_size_MHz": 108, "highest_NQR_line_MHz": 58.8}, "Ir2": {"Vzz_1e21_V_per_m2": 2.21, "asymmetry": 0.38, "Vzz_axis": "along a", "isotope": "191Ir", "quadrupole_coupling_size_MHz": 43.5, "highest_NQR_line_MHz": 22.3}}}, "structure": {"cell": {"a": 7.12, "b": 7.333, "c": 3.677}, "sites": [["Ni", "2a", 0, 0, 0], ["Ni", "4e", 0.25, 0.25, 0], ["Ni", "4h", 0.2461, 0, 0.5], ["Ir", "2b", 0.5, 0, 0], ["Ir", "4j", 0, 0.2466, 0.5]], "relaxed_in": "r²SCAN", "starting_structure": "a calculated one from the Alexandria database"}, "ground_state": {"method": "r²SCAN", "program": "our DFT code", "energy_above_hull_meV_per_atom": 67, "magnetic_order": "ferromagnetic"}, "notes_on_the_results": {"notes": ["By Löwdin's projections in our DFT code, Ir1's d orbitals hold 7.93 electrons, and dxy + dx²−y² − (dxz + dyz)/2 − dz² is −0.12, with z along the axis of Vzz; Ir2's d orbitals hold 8.04 electrons, and dxy + dx²−y² − (dxz + dyz)/2 − dz² is −0.06, with z along the axis of Vzz. These counts move charge from anions to cations, so they compare only between sites with like neighbours, and to about 0.03 electron. A positive imbalance makes Vzz more positive, but uneven p orbitals, which aren't counted, often outweigh it.", "The gradient at Ir1 and Ir2 is less sure than the known error says.", "The gradient at Ni1, Ni2 and Ni3 is less sure than the known error says. In our repeats of gradients over 0.3 × 10²¹ V/m² that passed our other checks, our DFT code's and VASP's sizes differed by over a quarter at 17 of 48 sites of Ni, against 4% of the sites of most other elements.", "At Ni1, Ni2 and Ni3, a coarser mesh of k-points may change the gradient by up to a quarter, or by 0.04 × 10²¹ V/m² where it is small."]}, "run_times": {"this_property": ["Our DFT code, r²SCAN single point with electric field gradients (8 atoms, 4,096 k-points, spin-polarised): 3.7 min on 16 vCPUs (Intel Xeon).", "Our DFT code, r²SCAN single point with electric field gradients on a coarser k-mesh as a check (8 atoms, 1,944 k-points, spin-polarised): 80 s on 16 vCPUs (Intel Xeon).", "Our DFT code, r²SCAN single point (8 atoms, 900 k-points, spin-polarised): 49 s on 16 vCPUs (AMD EPYC).", "Together these used 93 vCPU-minutes."]}}